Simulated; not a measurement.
{"material": "amorphous Ge₂₅S₇₅", "nominal_atomic_percent": {"Ge": 25.0, "S": 75.0}, "how_its_cells_were_made": "A learned potential (a NEP) cooled 6 melts of about 100 atoms (starting temperature 1200 K) at 0.7 K/ps, under 0.3 GPa, and another, PET-MAD, annealed them. VASP, in r²SCAN+rVV10 without spin, then relaxed each glass's atoms and volume at 0 K. The melts were cooled under a load, which was chosen to bring six trial glasses near their measured densities. So fast a quench leaves more disorder than a real glass has, and the composition may really crystallise or unmix.", "cell": "Number 5 of 6. One cell's values scatter about the glass's.", "atoms_in_the_cell": {"Ge": 25, "S": 75}, "structure": {"method": "A learned potential's quench, last relaxed in r²SCAN+rVV10 by our DFT code.", "cubic_cell_side_angstrom": 14.103, "positions_angstrom": {"Ge": [[3.33, 0.06, 5.76], [2.38, 10.83, 6.78], [2.69, 4.68, 14.06], [6.07, 1.41, 5.89], [6.22, 11.42, 10.53], [12.34, 9.1, 2.88], [3.06, 4.59, 7.58], [11.93, 12.77, 6.97], [7.41, 6.53, 6.7], [1.64, 9.22, 3.4], [6.59, 8.89, 13.28], [1.04, 12.23, 12.69], [10.81, 1.97, 11.55], [11.95, 5.94, 1.48], [4.37, 11.12, 4.07], [3.58, 10.17, 12.19], [11.15, 3.96, 13.63], [13.14, 9.65, 6.07], [9.41, 3.57, 5.83], [12.2, 12.55, 1.5], [4.08, 13.54, 12.17], [8.02, 9.21, 8.65], [3.8, 4.3, 10.88], [1.31, 5.91, 2.74], [11.14, 0.15, 9.3]], "S": [[4.31, 10.38, 10.1], [4.43, 8.32, 13.06], [9.02, 5.73, 5.39], [9.01, 13.28, 1.63], [10.08, 9.17, 9.62], [4.34, 10.12, 6.06], [13.87, 9.36, 8.15], [4.37, 4.94, 5.75], [5.25, 6.77, 6.03], [1.58, 1.55, 5.5], [5.2, 0.86, 0.98], [3.53, 9.85, 2.43], [7.38, 11.36, 8.65], [7.07, 1.64, 0.6], [3.7, 5.87, 9.29], [5.58, 4.3, 12.23], [7.25, 9.24, 1.29], [8.24, 0.06, 14.05], [12.03, 11.46, 13.66], [11.88, 2.22, 9.63], [0.02, 13.71, 1.52], [12.83, 12.82, 9.01], [11.63, 3.44, 5.73], [6.59, 3.26, 7.12], [12.16, 2.0, 13.32], [11.51, 11.14, 3.13], [10.91, 7.91, 1.7], [11.24, 10.76, 6.37], [8.54, 2.45, 4.08], [1.99, 7.28, 4.38], [6.62, 7.73, 9.57], [12.5, 7.97, 4.82], [7.98, 8.71, 6.48], [13.1, 13.69, 5.32], [6.63, 11.23, 1.65], [1.81, 6.61, 0.7], [0.79, 10.74, 4.95], [1.5, 12.5, 0.8], [10.1, 13.96, 7.38], [1.37, 10.04, 12.2], [7.5, 10.61, 12.18], [10.81, 0.13, 2.06], [4.21, 2.37, 9.87], [1.1, 5.19, 6.71], [7.78, 7.0, 12.97], [2.05, 12.79, 7.5], [1.97, 3.1, 1.38], [3.07, 12.88, 3.9], [7.95, 0.68, 4.92], [9.86, 14.1, 11.12], [8.52, 2.87, 7.75], [9.58, 3.76, 12.05], [5.86, 13.6, 10.83], [6.56, 11.36, 3.67], [10.29, 4.45, 1.51], [12.99, 12.73, 12.36], [13.72, 4.48, 8.07], [1.9, 4.36, 12.03], [12.07, 5.02, 7.09], [4.25, 11.8, 13.54], [3.99, 1.25, 13.47], [13.31, 5.24, 3.08], [2.82, 2.48, 8.34], [2.59, 4.11, 3.07], [7.65, 6.07, 8.89], [1.76, 8.97, 7.87], [9.68, 7.75, 12.66], [5.16, 13.83, 7.04], [10.19, 7.43, 10.71], [4.44, 1.84, 4.52], [4.92, 5.07, 14.03], [2.08, 13.52, 11.18], [0.16, 9.2, 1.75], [12.67, 5.59, 13.5], [14.03, 1.07, 6.5]]}}, "density": {"method": "The volume that VASP's r²SCAN+rVV10 gave after the learned potential's quench.", "known_error": "It was about 4% under the measured density in 32 chalcogenide glasses and films.", "g_per_cm3": 2.5}, "thermal_conductivity": {"method": "Calculated by the harmonic theory of Allen and Feldman, in r²SCAN+rVV10 without spin, by our plane-wave PAW DFT code. That relaxed the cell's atoms again at its volume, to 0.003 eV/Å, and found its force constants by perturbation theory, at 300 eV and Γ. They were interpolated to 4×4×4 wavevectors, with the long-ranged forces of the Born charges. A mode's diffusivity sums its couplings to the others by the heat flux, and we gave that sum's delta function a Gaussian's standard deviation of 0.62 meV, which is four spacings of the lower half of the modes. The modes have Bose–Einstein statistics, and the structure is frozen at every temperature. Anharmonicity, the long free paths of sound waves, any electrons' heat and a film's interfaces are left out.", "known_error": "It usually reads low, and it failed its check on changes. For about 35 chalcogenide glasses and films at room temperature, it gave a median of about 0.75 of the measured value, and 0.6 to 1.15 for eight in ten. Most bulk selenides read about 0.7, as did Ge₂Sb₂Te₅, the best-measured film, while one laboratory's films and two Te-rich glasses mostly read high. It followed the changes among bulk Ge–Ga–Se glasses, but among like tellurides it did worse than assuming none. Other temperatures are unchecked, and many such glasses soften or crystallise below 600 K.", "at_300_k_w_per_m_k": 0.172, "along_x_y_and_z_at_300_k_w_per_m_k": [0.181, 0.178, 0.156], "by_temperature_w_per_m_k": {"100 K": 0.138, "150 K": 0.155, "200 K": 0.164, "250 K": 0.169, "300 K": 0.172, "400 K": 0.175, "500 K": 0.177, "600 K": 0.178}}, "dielectric_response": {"method": "Perturbation theory in r²SCAN+rVV10 by our DFT code, on one shifted k-point, with the ions' part from the harmonic modes at Γ. One soft mode can dominate that part in a cell.", "known_error": "These weren't checked against measurements, and defect levels in a quenched cell's gap can inflate them. In 99 chalcogenide cells the electronic constant was a median 6% above that of a method in VASP, and the static one 9%.", "electronic_dielectric_constant": 4.4, "static_dielectric_constant": 5.77, "mean_born_charges_e": {"Ge": 2.4, "S": -0.8}}, "run_times": ["r²SCAN+rVV10 relaxation, perturbation theory with a field and Allen–Feldman sums in our DFT code (100 atoms): 549 s on 16 vCPUs (AMD EPYC)."]}